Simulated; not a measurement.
{"formula": "ZrIrIn2", "space_group": "Cmcm", "property": "plasma frequency and Fermi velocity", "method": {"name": "r²SCAN", "program": "The DFT code and BoltzTraP2 26.3.1", "known_error": "In our tests on 28 metals, its plasma frequencies missed the measured ones by 13% in the median and were mostly too high, most of all in the magnets Fe and FeSn, at 1.7 and 2.6 times the measured."}, "notes": ["BoltzTraP2 interpolated the bands from 1540 irreducible k-points. The sums over the Fermi surface are at 300 K, without spin–orbit coupling. The plasma frequency is Drude's, unscreened. All electrons are taken to have one mean free path λ, which isn't calculated. Correlations that make electrons heavier are left out."], "values": {"plasma_frequency_eV": 3.49, "rms_fermi_velocity_1e5_m_per_s": 6.55, "resistivity_times_mean_free_path_1e-16_ohm_m2": 27.9, "lowest_plasma_frequency_eV": 1.99, "highest_plasma_frequency_eV": 4.48, "resistivity_times_mean_free_path_along_best_axis_1e-16_ohm_m2": 17.9, "resistivity_times_mean_free_path_along_worst_axis_1e-16_ohm_m2": 66.7}, "structure": {"cell": {"a": 3.68, "b": 10.434, "c": 8.499}, "sites": [["Zr", "4c", 0, 0.0649, 0.25], ["Ir", "4c", 0, 0.7498, 0.25], ["In", "8f", 0, 0.3639, 0.0484]], "relaxed_in": "r²SCAN", "starting_structure": "a calculated one from the Alexandria database"}, "ground_state": {"method": "r²SCAN", "program": "dft", "energy_above_hull_meV_per_atom": 93, "magnetic_order": "none"}, "notes_on_the_results": {"notes": ["The plasma frequency is 4.48 eV along a, 3.52 along b and 1.99 along c, with a root mean square of 3.49. On their own k-mesh, these sums have 0.22 states per eV and atom at the Fermi level.", "The resistivity times λ is 17.9 × 10⁻¹⁶ Ω m² along a, 27.5 along b and 66.7 along c, with a harmonic mean of 27.9."]}, "run_times": {"this_property": ["r²SCAN single point with band energies (8 atoms, 288 k-points, bands at 88 k-points): 32 s on 4 vCPUs (Intel Xeon).", "r²SCAN single point with band energies, 6 runs (8 atoms, 288 k-points): from 8 s (bands at 551 k-points) to 16 s (bands at 1,540 k-points) on 16 vCPUs, summing to 66 s.", "BoltzTraP2, band interpolation and Boltzmann transport, 4 runs (8 atoms, 6 bands): from 4 s (88 irreducible k-points) to 15 s (1,540 irreducible k-points) on 4 vCPUs (AMD EPYC), summing to 30 s.", "Together these used 22 vCPU-minutes."]}}